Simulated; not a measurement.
{"formula": "CsClO3", "space_group": "R3m", "property": "Seebeck coefficient against doping and temperature", "of": {"carriers": "electrons"}, "method": {"name": "Boltzmann equation at a constant relaxation time, on HSE06's bands with spin–orbit coupling, as our own script fitted them to its levels and r²SCAN's", "program": "The DFT code and BoltzTraP2 26.3.1", "known_error": "In our only tests with gaps over 1 eV in r²SCAN, on three oxides and TiCoSb, whose gaps reach 2.2 eV, it fell short of all 14 measured coefficients, typically by a third."}, "notes": ["BoltzTraP2 interpolated the bands from 126 k-points that symmetry leaves distinct, and misses further points near the edges by about 1 meV.", "Each mass is that of one parabolic band with as many electrons and the same conductivity or Seebeck coefficient.", "The values without an axis are for grains of all orientations side by side.", "While one sign of carrier conducts, the coefficient depends on how the relaxation time changes with energy, and not on its length. The second set of values has scattering in proportion to the density of states, which in doped crystals missed measurements by more, nearly always falling short, and sometimes had the wrong sign.", "Doping only moves the Fermi level in the static crystal's bands, which is crude at 10²¹ per cm³. Phonon drag and polarons are left out, and whether the crystal can be so doped or so heated isn't calculated.", "The remaining notes are on the crystal's structure and ground state.", "The gap in r²SCAN is typically 20 to 30% too narrow, by our tests."], "caution": "Some of these results are doubtful; see the notes after them.", "values": {"net_doping_per_cm3": [1e+18, 1e+19, 1e+20, 1e+21], "seebeck_coefficient_microvolt_per_K": {"300 K": [-584, -388, -206, -70], "600 K": [-692, -494, -300, -132], "900 K": [-756, -558, -362, -183]}, "seebeck_coefficient_with_scattering_by_density_of_states_microvolt_per_K": {"300 K": [-499, -304, -138, -37], "600 K": [-615, -417, -228, -74], "900 K": [-677, -479, -284, -111]}, "seebeck_coefficient_by_axis_microvolt_per_K": {"a": {"300 K": [-584, -387, -205, -70], "600 K": [-692, -494, -300, -134], "900 K": [-759, -561, -365, -188]}, "c": {"300 K": [-586, -389, -208, -71], "600 K": [-692, -494, -300, -129], "900 K": [-752, -554, -357, -175]}}, "conductivity_over_relaxation_time_1e18_per_ohm_m_s": {"300 K": [0.019, 0.19, 1.8, 17], "600 K": [0.018, 0.18, 1.7, 16], "900 K": [0.016, 0.16, 1.6, 15]}, "conductivity_over_relaxation_time_by_axis_1e18_per_ohm_m_s": {"a": {"300 K": [0.017, 0.17, 1.7, 16], "600 K": [0.016, 0.16, 1.6, 15], "900 K": [0.015, 0.15, 1.5, 14]}, "c": {"300 K": [0.021, 0.21, 2.1, 20], "600 K": [0.02, 0.2, 2.0, 19], "900 K": [0.019, 0.19, 1.9, 17]}}, "fermi_level_above_the_conduction_band_bottom_eV": {"300 K": [-0.1, -0.04, 0.03, 0.16], "600 K": [-0.27, -0.15, -0.03, 0.14], "900 K": [-0.47, -0.29, -0.11, 0.11]}, "conductivity_mass_in_electron_masses": {"300 K": [1.5, 1.5, 1.5, 1.6], "600 K": [1.6, 1.6, 1.6, 1.7], "900 K": [1.7, 1.7, 1.7, 1.9]}, "seebeck_mass_in_electron_masses": {"300 K": [2.0, 2.0, 2.2, 2.4], "600 K": [2.3, 2.3, 2.4, 2.5], "900 K": [2.6, 2.6, 2.6, 2.8]}, "highest_power_factor_over_relaxation_time_1e10_W_per_m_K2_s": {"300 K": 9.6, "600 K": 28, "900 K": 51}, "doping_at_that_power_factor_per_cm3": {"300 K": 4e+20, "600 K": 1e+21, "900 K": 1e+21}, "seebeck_coefficient_at_that_power_factor_microvolt_per_K": {"300 K": -120, "600 K": -132, "900 K": -183}, "gap_of_these_bands_eV": 6.96}, "structure": {"cell": {"a": 6.434, "c": 8.211}, "sites": [["Cs", "3a", 0, 0, 0], ["Cl", "3a", 0, 0, 0.4644], ["O", "9b", 0.1241, 0.8759, 0.3953]], "relaxed_in": "r²SCAN", "starting_structure": "a measured one from the Crystallography Open Database"}, "ground_state": {"method": "r²SCAN", "program": "dft", "energy_above_hull_meV_per_atom": 90, "magnetic_order": "none"}, "notes_on_the_results": {"notes": ["The bands are r²SCAN's, corrected by a fit to HSE06's own levels at 60 k-points. Near the edges the fit misses a point that is left out of it by about 4 meV, on average.", "The bands have a gap of 6.96 eV, against a gap of 5.77 eV in r²SCAN with spin–orbit coupling.", "Within 0.3 eV of their bottom, the conduction bands have minima at the zone-boundary point k = (0, 0, 1.5) (one valley) and at the zone-boundary point k = (0, 0, 1.5) (one valley, 0.04 eV higher). Here k is in the reciprocal axes of the conventional cell. Valleys with a barrier of under 15 meV between them count as one.", "The highest power factor is sought among the dopings of 10¹⁷ to 10²¹ per cm³ that give the coefficient the carriers' own sign, and leave the Fermi level within 0.5 eV of the gap. At 600 and 900 K it is still rising at one of those limits."]}, "run_times": {"this_property": ["r²SCAN+SOC single point with band energies, 3 runs (5 atoms, 108 k-points): from 12 s (bands at 12 k-points) to 23 s (bands at 58 k-points) on 4 vCPUs (Intel Xeon), summing to 51 s.", "r²SCAN+SOC single point with band energies (5 atoms, 108 k-points, bands at 84 k-points): 10 s on 16 vCPUs (AMD EPYC).", "Gaussian-process model of a hybrid's correction to the bands, 3 runs: 2 to 3 s each on 4 vCPUs (Intel Xeon), summing to 7 s.", "HSE06+SOC single point with band energies, 2 runs (5 atoms, 54 k-points, light settings): 57 s (bands at 20 k-points) and 1.9 min (bands at 28 k-points) on 16 vCPUs.", "BoltzTraP2, band interpolation and Boltzmann transport (5 atoms, 10 bands, 126 irreducible k-points): 6 s on 4 vCPUs (Intel Xeon).", "BoltzTraP2, band interpolation and search for valleys (5 atoms, 10 bands, 126 irreducible k-points): 2 s on 4 vCPUs (Intel Xeon).", "Together these used 53 vCPU-minutes."]}}